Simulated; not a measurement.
{"formula": "ZrVSi2O7", "space_group": "C2", "property": "band gap and magnetic moments under pressure", "method": {"name": "r²SCAN+U (U = 1 eV on V), from cells of slightly less and more volume with the shape and atoms relaxed, at 0 K", "program": "dft", "known_error": "In our tests of r²SCAN on nine mostly stiff crystals without moments, the gap's dE/d ln V was on average 1.0 eV from the measured one and its dE/dP 7 meV per GPa, though a soft crystal's error per GPa can be many times that, and those tests say nothing of a magnet's slopes."}, "notes": ["The remaining notes are on the crystal's structure and ground state.", "In our tests on oxides, the gap in r²SCAN with a U missed measured ones by 0.5 eV on average, and was about as often too wide as too narrow.", "r²SCAN+U can choose the wrong magnetic order, or give one to a crystal that really has none."], "structure": {"cell": {"a": 6.561, "b": 8.528, "c": 4.719, "beta": 102.06}, "sites": [["Zr", "2a", 0, 0, 0], ["V", "2a", 0, 0.3752, 0], ["Si", "4c", 0.222, 0.6867, 0.4086], ["O", "2b", 0, 0.6827, 0.5], ["O", "4c", 0.112, 0.1853, 0.2823], ["O", "4c", 0.227, 0.8448, 0.2134], ["O", "4c", 0.2462, 0.5317, 0.2172]], "relaxed_in": "r²SCAN+U (U = 1 eV on V)", "starting_structure": "a calculated one from the Open Quantum Materials Database"}, "values": {"gap_slope_with_pressure_meV_per_GPa": -29.1, "gap_slope_with_log_volume_eV": 4.53, "least_direct_gap_slope_with_log_volume_eV": 4.61, "log_moment_slope_with_log_volume": 0.07, "hydrostatic_bulk_modulus_GPa": 156}, "ground_state": {"method": "r²SCAN+U", "program": "dft", "energy_above_hull_meV_per_atom": 53, "band_gap_eV": 2.1, "magnetic_order": "antiferromagnetic"}, "notes_on_the_results": {"notes": ["With 2% less and more volume (steps of 0.02 in ln V), and the shape and atoms relaxed, in the same magnetic order, the pressure changes by +3.21 and −3.02 GPa, which is a bulk modulus of 156 GPa. Each 1% of volume changes a by 0.28%, b by 0.46% and c by 0.30%, and the angles too.", "The r²SCAN+U gap changes by −90 meV when squeezed and by +92 meV when stretched, so dE/d ln V is 4.53 eV and dE/dP is −29.1 meV per GPa.", "The least direct gap changes by −91 meV when squeezed and by +93 meV when stretched, so its dE/d ln V is 4.61 eV and its dE/dP is −29.6 meV per GPa.", "The integral of the spin density's size, which is 0.28 μB per atom, changes by −0.14% when squeezed and by +0.15% when stretched, so d ln m/d ln V is 0.07."]}, "run_times": {"this_property": ["r²SCAN+U relaxation in a fixed cell, 7 runs (22 atoms, 144 k-points, spin-polarised): from 32 s (2 steps) to 56 s (5 steps) on 16 vCPUs (AMD EPYC), summing to 5.5 min.", "r²SCAN+U single point with band energies, 3 runs (22 atoms, 144 k-points, bands at 60 k-points, spin-polarised): 29 to 40 s each on 16 vCPUs (AMD EPYC), summing to 1.7 min.", "Together these used 1.9 vCPU-hours."]}}